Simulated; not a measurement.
{"formula": "YZr5Al3", "space_group": "P6_3/mcm", "property": "orbital make-up of the electronic states", "method": {"name": "r²SCAN, with Löwdin's projections of the states", "program": "our DFT code", "known_error": "In our tests on 61 crystals, our DFT code and VASP agreed within 0.05 eV on a centre and 1 point on a share nine times in ten, but another choice of orbitals often changes a share by 10 to 60% of itself, and typically moves a centre by 0.1 eV, or by 0.3 for an early metal's d and 0.7 for a metal's p."}, "notes": ["Our DFT code projects the states on free atoms' orbitals, made orthogonal by Löwdin's method, and our own script averages over energy, so counts and shares are approximate.", "A shell's centre is the mean energy of the middle 80% of its filled states, over all its element's atoms, and its marks are the means around their 10% and 90% points. Its count includes its share of the bonds, so a formally empty shell has one too.", "Energies are from the Fermi level, and states are counted down to −17 eV. A shell may have gaps between its marks, so its centre is a mean and needn't be a level. Weight in a distant band can pull a mark far out, and the centre too.", "Densities of states are of both spins, and are converged to about 5%, except beside narrow peaks and in dips. Those at the Fermi level are averaged over about 0.1 eV, so beside a steep edge they take in its tail.", "The rest of the states lies in shells that aren't named, such as most elements' outer s, or in no orbital, as between the atoms. Most metals' empty p shells aren't projected on, so their neighbours' counts and shares take in part of that weight.", "The d shell of Y is wide enough to take in part of the neighbours' states, so its weight in the filled states and at the Fermi level can be too high."], "values": {"filled_shells": {"Y 4d": {"electrons_per_atom": 2.2, "centre_eV": -1.48, "lower_mark_eV": -4.4, "upper_mark_eV": -0.2}, "Zr 4d": {"electrons_per_atom": 3.1, "centre_eV": -1.33, "lower_mark_eV": -3.7, "upper_mark_eV": -0.2}, "Al 3p": {"electrons_per_atom": 2.4, "centre_eV": -1.89, "lower_mark_eV": -3.6, "upper_mark_eV": -0.6}}, "states_at_the_fermi_level_per_eV_per_atom": 0.75, "mean_states_per_eV_per_atom_in_ranges_from_the_fermi_level": {"−1.5 to 0 eV": 1.06, "−0.3 to 0 eV": 1.11, "0 to 0.3 eV": 0.83, "0 to 1.5 eV": 0.66}, "shares_at_the_fermi_level_percent": {"Zr 4d": 70, "Y 4d": 14, "Al 3p": 9, "the rest": 7}, "states_at_the_fermi_level_per_eV_per_atom_of_its_element": {"Y 4d": 0.96, "Zr 4d": 0.96, "Al 3p": 0.2}}, "structure": {"cell": {"a": 8.576, "c": 6.025}, "sites": [["Y", "2b", 0, 0, 0], ["Zr", "4d", "1/3", "2/3", 0], ["Zr", "6g", 0.338, 0, 0.25], ["Al", "6g", 0.6632, 0, 0.25]], "relaxed_in": "r²SCAN", "starting_structure": "a calculated one from the Alexandria database"}, "ground_state": {"method": "r²SCAN", "program": "our DFT code", "energy_above_hull_meV_per_atom": 69, "magnetic_order": "none"}, "notes_on_the_results": {"notes": ["Within 1.5 eV of the Fermi level the density of states, per eV and atom and averaged over about 0.1 eV, is highest (1.48) at −1.30 eV. It stays above half of that from −1.98 to −1.02 eV, which reaches beyond those 1.5 eV. Within 1.5 eV of the Fermi level it is lowest (0.28) at +0.70 eV."]}, "run_times": {"this_property": ["Our DFT code, r²SCAN single point with density of states (18 atoms, 150 k-points, 891-point k-mesh for the density of states): 23 s on 16 vCPUs (AMD EPYC)."]}}